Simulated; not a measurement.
{"material": "amorphous Hf₀.₈Ti₀.₂O₁.₄₅N₀.₃₆ on 3C-SiC", "family": "amorphous insulators on silicon, germanium and other cubic channels", "design": {"channel": "3C-SiC", "host": "Hf", "guest": "Ti", "share": 0.2, "nitrogen": 0.2}, "what": "one periodic stack of amorphous Hf₀.₈Ti₀.₂O₁.₄₅N₀.₃₆ and 3C-SiC(001), with two interfaces", "formula": "Hf24Ti6C60N14O59Si70", "method": "A stack is periodic, with two abrupt interfaces on 3C-SiC(001), and has no native oxide, interlayer, hydrogen or fixed charge. Both of the channel's faces end in Si. The insulator has just enough extra anions to take the electrons of the faces' cut bonds. The insulator was melted and quenched between the faces by the learned potential PET-MAD, with every mass set to 25 u, under restraints that keep the channel whole, its back bonds free of anions, the anions apart and the film unpolarised. Then r²SCAN relaxed it for up to about eight steps at one k-point, with the channel's inner planes held, and lined up the two sides by the potentials at their atoms. The insulator's edges are medians over 6 cells of the glass alone, which PET-MAD quenched and r²SCAN relaxed. They are from PBE0 with 1/ε∞ of exact exchange, in one snapshot of PET-MAD's zero-point and 300 K vibrations. The channel's edges are HSE06's at r²SCAN's lattice, with the valence edge raised as spin–orbit coupling raises r²SCAN's. The code is our DFT code, but for the channel's lattice and spin–orbit shift and the glass's ε∞, which are VASP's.", "check_against_measurements": {"summary": "This method failed its check, against internal photoemission from one group on 12 channels and photoemission from seven groups on silicon. Between channels, a change in the insulator's conduction edge over the channel's valence edge was 0.68 eV off (root mean square), where 0.5 was allowed and predicting no change gives 0.70. A change of insulator was 0.69 eV off for electrons, against 0.64, and 0.87 for holes, against 0.92. Without silica, both were about twice as far off as predicting no change. Against internal photoemission, the conduction edges of insulators other than silica lay 0.5 eV too low on silicon, on average, and 0.5 eV too high on germanium. Barriers for holes were 0.7 eV too high on average, and Al₂O₃'s and HfO₂'s on silicon 0.9 to 2.3 eV too high. Nine of the alloy channels weren't compared, SiGe among them. The channel's gap, which the barrier for electrons subtracts, is unchecked, as are the density, the permittivity and the bonds.", "properties": {}}, "caveats": ["The potential feels no long-range field, and it sets where the ions near the interface end up, and so the interface's dipole. Melting eight pairs again in r²SCAN moved their mean barriers by up to 0.7 eV, and the standard errors leave that out.", "A stack has a gap if r²SCAN gives it over 0.3 eV at its one k-point. The others are averaged in, and the mean is unsound if they are the majority.", "By our own rule, a cell is partly crystallised if its cations' strongest Bragg peak is over half a perfect crystal's. Glassy ones have 0.15 to 0.4 of it, and some lie between.", "The hybrid's gaps of these glasses can miss those of real films by about 2 eV either way. Silica's is 9.9 eV against a measured 8.9 (Afanas'ev and Stesmans, 2000)."], "this_stack": {"electron_barrier_ev": 1.365, "hole_barrier_ev": 0.888, "r2scan_gap_at_one_k_point_ev": 2.007}, "mean_of_all_stacks": {"electron_barrier_ev": 1.629, "hole_barrier_ev": 0.621, "percent_with_a_gap": 100.0}, "partly_crystallised": false, "strongest_bragg_peak_of_the_cations": 0.387, "mean_atom_of_the_channel_faces": {"bonds_to_insulator_anions": 2.0, "bonds_to_insulator_cations": 0.0, "bonds_along_the_face": 0.0, "share_with_under_four_bonds": 0.0}, "largest_force_left_ev_angstrom": 0.053, "quench_ps": 14.4, "structure_from_learned_potential": {"lattice_angstrom": [[8.708, 4.354, 0.0], [-4.354, 8.708, 0.0], [0.0, 0.0, 28.797]], "sites_fractional": [["Si", 0.9658, 0.9934, 0.452], ["Si", 0.33, 0.1042, 0.4583], ["Si", 0.1891, 0.3945, 0.4509], ["Si", 0.4717, 0.4904, 0.4562], ["Si", 0.3921, 0.8028, 0.4541], ["Si", 0.6804, 0.8921, 0.4507], ["Si", 0.6229, 0.202, 0.4506], ["Si", 0.902, 0.2979, 0.4535], ["Si", 0.8261, 0.5915, 0.4589], ["Si", 0.1153, 0.7086, 0.4512], ["C", 0.2513, 0.2432, 0.4176], ["C", 0.3519, 0.9542, 0.4162], ["C", 0.4435, 0.6473, 0.418], ["C", 0.5514, 0.3517, 0.4167], ["C", 0.6512, 0.0471, 0.4132], ["C", 0.7469, 0.7376, 0.4196], ["C", 0.8521, 0.4486, 0.4168], ["C", 0.9462, 0.1484, 0.4151], ["C", 0.0458, 0.8544, 0.4158], ["C", 0.148, 0.5509, 0.415], ["Si", 0.1013, 0.1956, 0.3787], ["Si", 0.2001, 0.9046, 0.3786], ["Si", 0.299, 0.5996, 0.3776], ["Si", 0.4007, 0.2984, 0.3783], ["Si", 0.4986, 0.0005, 0.377], ["Si", 0.5964, 0.6938, 0.3797], ["Si", 0.6992, 0.4028, 0.3785], ["Si", 0.7993, 0.0993, 0.3763], ["Si", 0.8968, 0.7972, 0.3784], ["Si", 0.9996, 0.5004, 0.3774], ["C", 0.15, 0.05, 0.3402], ["C", 0.45, 0.15, 0.3402], ["C", 0.35, 0.45, 0.3402], ["C", 0.65, 0.55, 0.3402], ["C", 0.55, 0.85, 0.3402], ["C", 0.85, 0.95, 0.3402], ["C", 0.75, 0.25, 0.3402], ["C", 0.05, 0.35, 0.3402], ["C", 0.95, 0.65, 0.3402], ["C", 0.25, 0.75, 0.3402], ["Si", 0.0, 0.0, 0.3024], ["Si", 0.3, 0.1, 0.3024], ["Si", 0.2, 0.4, 0.3024], ["Si", 0.5, 0.5, 0.3024], ["Si", 0.4, 0.8, 0.3024], ["Si", 0.7, 0.9, 0.3024], ["Si", 0.6, 0.2, 0.3024], ["Si", 0.9, 0.3, 0.3024], ["Si", 0.8, 0.6, 0.3024], ["Si", 0.1, 0.7, 0.3024], ["C", 0.25, 0.25, 0.2646], ["C", 0.35, 0.95, 0.2646], ["C", 0.45, 0.65, 0.2646], ["C", 0.55, 0.35, 0.2646], ["C", 0.65, 0.05, 0.2646], ["C", 0.75, 0.75, 0.2646], ["C", 0.85, 0.45, 0.2646], ["C", 0.95, 0.15, 0.2646], ["C", 0.05, 0.85, 0.2646], ["C", 0.15, 0.55, 0.2646], ["Si", 0.1, 0.2, 0.2268], ["Si", 0.2, 0.9, 0.2268], ["Si", 0.3, 0.6, 0.2268], ["Si", 0.4, 0.3, 0.2268], ["Si", 0.5, 1.0, 0.2268], ["Si", 0.6, 0.7, 0.2268], ["Si", 0.7, 0.4, 0.2268], ["Si", 0.8, 0.1, 0.2268], ["Si", 0.9, 0.8, 0.2268], ["Si", 1.0, 0.5, 0.2268], ["C", 0.15, 0.05, 0.189], ["C", 0.45, 0.15, 0.189], ["C", 0.35, 0.45, 0.189], ["C", 0.65, 0.55, 0.189], ["C", 0.55, 0.85, 0.189], ["C", 0.85, 0.95, 0.189], ["C", 0.75, 0.25, 0.189], ["C", 0.05, 0.35, 0.189], ["C", 0.95, 0.65, 0.189], ["C", 0.25, 0.75, 0.189], ["Si", 0.0, 0.0, 0.1512], ["Si", 0.3, 0.1, 0.1512], ["Si", 0.2, 0.4, 0.1512], ["Si", 0.5, 0.5, 0.1512], ["Si", 0.4, 0.8, 0.1512], ["Si", 0.7, 0.9, 0.1512], ["Si", 0.6, 0.2, 0.1512], ["Si", 0.9, 0.3, 0.1512], ["Si", 0.8, 0.6, 0.1512], ["Si", 0.1, 0.7, 0.1512], ["C", 0.25, 0.25, 0.1134], ["C", 0.35, 0.95, 0.1134], ["C", 0.45, 0.65, 0.1134], ["C", 0.55, 0.35, 0.1134], ["C", 0.65, 0.05, 0.1134], ["C", 0.75, 0.75, 0.1134], ["C", 0.85, 0.45, 0.1134], ["C", 0.95, 0.15, 0.1134], ["C", 0.05, 0.85, 0.1134], ["C", 0.15, 0.55, 0.1134], ["Si", 0.1021, 0.2041, 0.0732], ["Si", 0.199, 0.9059, 0.0757], ["Si", 0.2962, 0.6013, 0.0761], ["Si", 0.399, 0.2996, 0.0716], ["Si", 0.5007, 0.0028, 0.0749], ["Si", 0.6014, 0.6967, 0.078], ["Si", 0.698, 0.3965, 0.0746], ["Si", 0.7997, 0.1016, 0.0756], ["Si", 0.9002, 0.8014, 0.0769], ["Si", 0.9989, 0.5019, 0.076], ["C", 0.1538, 0.0543, 0.0338], ["C", 0.4546, 0.1501, 0.0297], ["C", 0.341, 0.4541, 0.0346], ["C", 0.6481, 0.5503, 0.0386], ["C", 0.552, 0.8448, 0.0417], ["C", 0.852, 0.9512, 0.0392], ["C", 0.7487, 0.2473, 0.0346], ["C", 0.0468, 0.3579, 0.0358], ["C", 0.9484, 0.6532, 0.0391], ["C", 0.2454, 0.7542, 0.0401], ["Si", 0.9969, 0.0072, 0.9988], ["Si", 0.3095, 0.0765, 0.9916], ["Si", 0.18, 0.4337, 0.9954], ["Si", 0.4912, 0.5191, 0.0015], ["Si", 0.4015, 0.7941, 0.0064], ["Si", 0.7027, 0.886, 0.0065], ["Si", 0.6215, 0.1735, 0.9907], ["Si", 0.898, 0.3045, 0.9979], ["Si", 0.8025, 0.5936, 0.0028], ["Si", 0.0923, 0.7226, 0.0017], ["Hf", 0.6782, 0.6442, 0.7463], ["O", 0.8168, 0.9431, 0.4794], ["O", 0.5377, 0.3525, 0.7811], ["Ti", 0.0177, 0.7525, 0.7331], ["O", 0.2496, 0.5374, 0.8623], ["Hf", 0.107, 0.5776, 0.6458], ["O", 0.4786, 0.2065, 0.8609], ["O", 0.1686, 0.3534, 0.947], ["O", 0.3797, 0.3675, 0.6731], ["O", 0.8113, 0.5201, 0.5112], ["O", 0.8333, 0.9818, 0.8895], ["O", 0.1748, 0.7989, 0.7672], ["Ti", 0.3307, 0.6845, 0.7379], ["O", 0.5177, 0.5077, 0.8679], ["Hf", 0.6822, 0.1053, 0.6476], ["O", 0.208, 0.2787, 0.8547], ["O", 0.3839, 0.6655, 0.8001], ["O", 0.5279, 0.7593, 0.638], ["O", 0.4025, 0.8634, 0.7288], ["O", 0.4872, 0.5857, 0.7163], ["O", 0.9955, 0.4581, 0.8186], ["Hf", 0.1633, 0.9143, 0.5415], ["O", 0.6608, 0.2278, 0.937], ["O", 0.8944, 0.1444, 0.6744], ["O", 0.0055, 0.0133, 0.5857], ["O", 0.946, 0.1546, 0.9726], ["Hf", 0.993, 0.969, 0.6531], ["Ti", 0.8855, 0.6197, 0.8294], ["Hf", 0.7216, 0.7154, 0.627], ["N", 0.2435, 0.7716, 0.4854], ["Hf", 0.4534, 0.082, 0.5578], ["O", 0.5638, 0.5152, 0.5006], ["Ti", 0.9314, 0.6401, 0.5516], ["N", 0.8412, 0.4546, 0.9657], ["O", 0.3245, 0.4399, 0.4797], ["Hf", 0.5413, 0.7183, 0.8518], ["N", 0.7462, 0.6574, 0.8825], ["Hf", 0.5576, 0.0034, 0.7736], ["N", 0.7866, 0.2525, 0.5939], ["Hf", 0.2245, 0.7599, 0.8412], ["O", 0.7976, 0.7546, 0.5635], ["O", 0.4884, 0.1523, 0.4795], ["Hf", 0.8055, 0.3954, 0.6509], ["O", 0.5616, 0.964, 0.851], ["Hf", 0.6502, 0.3967, 0.5516], ["N", 0.7638, 0.2398, 0.4878], ["Hf", 0.0654, 0.394, 0.7517], ["Hf", 0.3646, 0.0247, 0.8808], ["O", 0.1397, 0.5846, 0.7247], ["N", 0.8803, 0.7006, 0.7694], ["O", 0.7839, 0.9166, 0.6416], ["O", 0.3628, 0.923, 0.9749], ["Hf", 0.3817, 0.3778, 0.8344], ["Hf", 0.3701, 0.9002, 0.6563], ["O", 0.2866, 0.7016, 0.6677], ["Hf", 0.6761, 0.4498, 0.9118], ["O", 0.4868, 0.063, 0.6338], ["O", 0.6531, 0.0104, 0.9728], ["Hf", 0.435, 0.5438, 0.6419], ["Ti", 0.7194, 0.3317, 0.7986], ["O", 0.5297, 0.422, 0.9595], ["O", 0.4912, 0.2772, 0.563], ["N", 0.7238, 0.1315, 0.8], ["O", 0.0077, 0.4132, 0.6803], ["O", 0.2951, 0.1276, 0.9385], ["O", 0.0848, 0.7294, 0.5694], ["N", 0.2419, 0.9827, 0.8269], ["O", 0.7556, 0.7466, 0.9752], ["O", 0.1908, 0.9873, 0.6778], ["N", 0.0189, 0.7185, 0.8642], ["O", 0.7626, 0.3248, 0.8628], ["N", 0.6326, 0.5123, 0.6097], ["O", 0.9735, 0.6676, 0.4806], ["O", 0.0475, 0.3477, 0.4795], ["O", 0.6807, 0.0228, 0.7179], ["O", 0.5399, 0.8514, 0.4801], ["O", 0.7097, 0.53, 0.8001], ["O", 0.0241, 0.0382, 0.502], ["Hf", 0.1085, 0.4197, 0.8845], ["O", 0.6547, 0.0241, 0.5582], ["N", 0.2849, 0.0619, 0.5122], ["Hf", 0.865, 0.1151, 0.7438], ["O", 0.7665, 0.5973, 0.6848], ["O", 0.9804, 0.9464, 0.7324], ["O", 0.9245, 0.5364, 0.6061], ["Hf", 0.689, 0.1164, 0.8743], ["Hf", 0.8894, 0.8037, 0.9116], ["O", 0.0751, 0.1841, 0.7565], ["O", 0.2786, 0.3849, 0.7673], ["N", 0.0315, 0.8574, 0.9674], ["Hf", 0.8366, 0.1001, 0.5464], ["O", 0.612, 0.8002, 0.7853], ["O", 0.6558, 0.2865, 0.6824], ["O", 0.4501, 0.6636, 0.9758], ["N", 0.38, 0.8045, 0.8844], ["O", 0.1401, 0.5872, 0.9722], ["Hf", 0.2134, 0.0198, 0.7577], ["O", 0.0008, 0.7573, 0.6662], ["Ti", 0.4233, 0.3069, 0.7295], ["O", 0.3138, 0.9233, 0.5884], ["O", 0.8522, 0.3308, 0.7516], ["O", 0.2612, 0.5161, 0.6077], ["N", 0.3967, 0.1243, 0.7456]]}, "structure_after_r2scan": {"lattice_angstrom": [[8.708, 4.354, 0.0], [-4.354, 8.708, 0.0], [0.0, 0.0, 28.797]], "sites_fractional": [["Si", 0.9702, 0.9931, 0.4516], ["Si", 0.3328, 0.104, 0.459], ["Si", 0.1923, 0.3953, 0.4511], ["Si", 0.4756, 0.4902, 0.4561], ["Si", 0.3953, 0.8026, 0.4541], ["Si", 0.6837, 0.8928, 0.4506], ["Si", 0.6252, 0.2022, 0.4508], ["Si", 0.9044, 0.299, 0.4532], ["Si", 0.8281, 0.5923, 0.4594], ["Si", 0.1184, 0.7088, 0.4507], ["C", 0.2529, 0.243, 0.4181], ["C", 0.3537, 0.9547, 0.4165], ["C", 0.4459, 0.647, 0.418], ["C", 0.5529, 0.3511, 0.4166], ["C", 0.6527, 0.0473, 0.4133], ["C", 0.7491, 0.7381, 0.4198], ["C", 0.8531, 0.4499, 0.4169], ["C", 0.9479, 0.1484, 0.4152], ["C", 0.048, 0.8542, 0.4154], ["C", 0.1499, 0.5507, 0.4149], ["Si", 0.1024, 0.196, 0.3788], ["Si", 0.2016, 0.905, 0.3786], ["Si", 0.3005, 0.5995, 0.3778], ["Si", 0.4017, 0.2981, 0.3786], ["Si", 0.4998, 0.0012, 0.3772], ["Si", 0.5979, 0.6944, 0.3798], ["Si", 0.7002, 0.4032, 0.3786], ["Si", 0.8004, 0.0994, 0.3764], ["Si", 0.8982, 0.7973, 0.3784], ["Si", 0.0006, 0.5008, 0.3776], ["C", 0.15, 0.05, 0.3402], ["C", 0.45, 0.15, 0.3402], ["C", 0.35, 0.45, 0.3402], ["C", 0.65, 0.55, 0.3402], ["C", 0.55, 0.85, 0.3402], ["C", 0.85, 0.95, 0.3402], ["C", 0.75, 0.25, 0.3402], ["C", 0.05, 0.35, 0.3402], ["C", 0.95, 0.65, 0.3402], ["C", 0.25, 0.75, 0.3402], ["Si", 0.0, 0.0, 0.3024], ["Si", 0.3, 0.1, 0.3024], ["Si", 0.2, 0.4, 0.3024], ["Si", 0.5, 0.5, 0.3024], ["Si", 0.4, 0.8, 0.3024], ["Si", 0.7, 0.9, 0.3024], ["Si", 0.6, 0.2, 0.3024], ["Si", 0.9, 0.3, 0.3024], ["Si", 0.8, 0.6, 0.3024], ["Si", 0.1, 0.7, 0.3024], ["C", 0.25, 0.25, 0.2646], ["C", 0.35, 0.95, 0.2646], ["C", 0.45, 0.65, 0.2646], ["C", 0.55, 0.35, 0.2646], ["C", 0.65, 0.05, 0.2646], ["C", 0.75, 0.75, 0.2646], ["C", 0.85, 0.45, 0.2646], ["C", 0.95, 0.15, 0.2646], ["C", 0.05, 0.85, 0.2646], ["C", 0.15, 0.55, 0.2646], ["Si", 0.1, 0.2, 0.2268], ["Si", 0.2, 0.9, 0.2268], ["Si", 0.3, 0.6, 0.2268], ["Si", 0.4, 0.3, 0.2268], ["Si", 0.5, 1.0, 0.2268], ["Si", 0.6, 0.7, 0.2268], ["Si", 0.7, 0.4, 0.2268], ["Si", 0.8, 0.1, 0.2268], ["Si", 0.9, 0.8, 0.2268], ["Si", 1.0, 0.5, 0.2268], ["C", 0.15, 0.05, 0.189], ["C", 0.45, 0.15, 0.189], ["C", 0.35, 0.45, 0.189], ["C", 0.65, 0.55, 0.189], ["C", 0.55, 0.85, 0.189], ["C", 0.85, 0.95, 0.189], ["C", 0.75, 0.25, 0.189], ["C", 0.05, 0.35, 0.189], ["C", 0.95, 0.65, 0.189], ["C", 0.25, 0.75, 0.189], ["Si", 0.0, 0.0, 0.1512], ["Si", 0.3, 0.1, 0.1512], ["Si", 0.2, 0.4, 0.1512], ["Si", 0.5, 0.5, 0.1512], ["Si", 0.4, 0.8, 0.1512], ["Si", 0.7, 0.9, 0.1512], ["Si", 0.6, 0.2, 0.1512], ["Si", 0.9, 0.3, 0.1512], ["Si", 0.8, 0.6, 0.1512], ["Si", 0.1, 0.7, 0.1512], ["C", 0.25, 0.25, 0.1134], ["C", 0.35, 0.95, 0.1134], ["C", 0.45, 0.65, 0.1134], ["C", 0.55, 0.35, 0.1134], ["C", 0.65, 0.05, 0.1134], ["C", 0.75, 0.75, 0.1134], ["C", 0.85, 0.45, 0.1134], ["C", 0.95, 0.15, 0.1134], ["C", 0.05, 0.85, 0.1134], ["C", 0.15, 0.55, 0.1134], ["Si", 0.1021, 0.2037, 0.0734], ["Si", 0.1996, 0.9053, 0.0756], ["Si", 0.2964, 0.6006, 0.0762], ["Si", 0.3993, 0.299, 0.0718], ["Si", 0.5011, 0.0023, 0.0746], ["Si", 0.6014, 0.6967, 0.0779], ["Si", 0.6982, 0.3968, 0.0746], ["Si", 0.7996, 0.1013, 0.0755], ["Si", 0.9, 0.8016, 0.0768], ["Si", 0.9991, 0.5022, 0.0761], ["C", 0.1548, 0.0543, 0.0343], ["C", 0.4551, 0.1505, 0.0299], ["C", 0.3415, 0.4532, 0.0353], ["C", 0.6481, 0.5505, 0.0389], ["C", 0.5524, 0.8439, 0.0417], ["C", 0.8515, 0.951, 0.0393], ["C", 0.7488, 0.2475, 0.0352], ["C", 0.0471, 0.3577, 0.0366], ["C", 0.9487, 0.6534, 0.0395], ["C", 0.2463, 0.7531, 0.0406], ["Si", 0.998, 0.0063, 0.9996], ["Si", 0.3105, 0.0758, 0.9922], ["Si", 0.1811, 0.4321, 0.9968], ["Si", 0.4916, 0.5168, 0.0021], ["Si", 0.4018, 0.7924, 0.0067], ["Si", 0.7023, 0.8864, 0.0063], ["Si", 0.622, 0.1751, 0.9911], ["Si", 0.8985, 0.3041, 0.9987], ["Si", 0.8029, 0.5945, 0.0033], ["Si", 0.0937, 0.7211, 0.0023], ["Hf", 0.6981, 0.6431, 0.7459], ["O", 0.8204, 0.9447, 0.4793], ["O", 0.5435, 0.352, 0.7822], ["Ti", 0.0386, 0.754, 0.7335], ["O", 0.257, 0.5368, 0.8641], ["Hf", 0.1242, 0.5801, 0.6439], ["O", 0.4886, 0.2149, 0.8641], ["O", 0.1712, 0.3497, 0.9488], ["O", 0.3985, 0.3624, 0.6761], ["O", 0.8179, 0.5221, 0.5121], ["O", 0.8296, 0.9773, 0.8895], ["O", 0.1983, 0.8072, 0.7659], ["Ti", 0.3514, 0.6863, 0.7373], ["O", 0.5261, 0.5143, 0.8705], ["Hf", 0.6966, 0.1053, 0.6443], ["O", 0.225, 0.275, 0.8575], ["O", 0.3978, 0.6659, 0.8013], ["O", 0.5403, 0.7566, 0.6362], ["O", 0.4356, 0.8572, 0.7267], ["O", 0.5052, 0.5831, 0.7173], ["O", 0.0021, 0.4504, 0.8227], ["Hf", 0.1724, 0.912, 0.5417], ["O", 0.6698, 0.2275, 0.9376], ["O", 0.912, 0.145, 0.6728], ["O", 0.0169, 0.0085, 0.5859], ["O", 0.9476, 0.154, 0.974], ["Hf", 0.008, 0.9688, 0.6534], ["Ti", 0.8965, 0.6159, 0.8315], ["Hf", 0.7331, 0.716, 0.6255], ["N", 0.2467, 0.7702, 0.485], ["Hf", 0.4625, 0.082, 0.5587], ["O", 0.5711, 0.5128, 0.5], ["Ti", 0.9481, 0.6376, 0.5512], ["N", 0.8419, 0.4551, 0.9671], ["O", 0.3279, 0.4411, 0.4797], ["Hf", 0.5518, 0.7221, 0.8513], ["N", 0.758, 0.6564, 0.8826], ["Hf", 0.5706, 0.9985, 0.7705], ["N", 0.8042, 0.2522, 0.5918], ["Hf", 0.2324, 0.7638, 0.8408], ["O", 0.8199, 0.7579, 0.5633], ["O", 0.4917, 0.1535, 0.4805], ["Hf", 0.823, 0.3951, 0.6492], ["O", 0.5602, 0.9726, 0.8464], ["Hf", 0.6618, 0.3939, 0.5504], ["N", 0.7667, 0.2407, 0.4877], ["Hf", 0.0693, 0.4055, 0.7526], ["Hf", 0.3629, 0.0351, 0.8788], ["O", 0.1615, 0.5878, 0.7267], ["N", 0.9059, 0.6785, 0.7677], ["O", 0.7999, 0.9149, 0.6424], ["O", 0.3615, 0.9217, 0.9762], ["Hf", 0.3919, 0.3846, 0.8365], ["Hf", 0.3833, 0.8992, 0.6561], ["O", 0.304, 0.6992, 0.668], ["Hf", 0.6793, 0.4427, 0.9135], ["O", 0.4987, 0.0612, 0.6344], ["O", 0.6515, 0.0114, 0.9734], ["Hf", 0.4539, 0.5368, 0.6432], ["Ti", 0.7281, 0.3334, 0.799], ["O", 0.5313, 0.4152, 0.9612], ["O", 0.5035, 0.2753, 0.5652], ["N", 0.7335, 0.1344, 0.7989], ["O", 0.0216, 0.4216, 0.6812], ["O", 0.2991, 0.1259, 0.9389], ["O", 0.104, 0.7213, 0.5717], ["N", 0.2261, 0.9834, 0.8301], ["O", 0.7561, 0.7466, 0.9751], ["O", 0.2046, 0.9838, 0.6807], ["N", 0.0277, 0.7183, 0.8647], ["O", 0.7672, 0.3238, 0.8634], ["N", 0.6498, 0.5103, 0.6087], ["O", 0.9776, 0.6689, 0.4805], ["O", 0.0502, 0.3486, 0.4794], ["O", 0.693, 0.0279, 0.7159], ["O", 0.5434, 0.8521, 0.4803], ["O", 0.7155, 0.5321, 0.8011], ["O", 0.0325, 0.0341, 0.5015], ["Hf", 0.1187, 0.4146, 0.8856], ["O", 0.6663, 0.0251, 0.5612], ["N", 0.2924, 0.0602, 0.5136], ["Hf", 0.8731, 0.1224, 0.742], ["O", 0.7796, 0.6009, 0.6829], ["O", 0.9887, 0.9484, 0.7355], ["O", 0.9431, 0.5327, 0.6047], ["Hf", 0.6917, 0.1174, 0.8726], ["Hf", 0.8957, 0.804, 0.9118], ["O", 0.0796, 0.1943, 0.7566], ["O", 0.2824, 0.3847, 0.7702], ["N", 0.0335, 0.8563, 0.9686], ["Hf", 0.8486, 0.0968, 0.5454], ["O", 0.6367, 0.7991, 0.7858], ["O", 0.6785, 0.2841, 0.6797], ["O", 0.4491, 0.6608, 0.9764], ["N", 0.3881, 0.813, 0.8831], ["O", 0.1406, 0.5849, 0.9732], ["Hf", 0.2102, 0.0284, 0.7609], ["O", 0.02, 0.7579, 0.6674], ["Ti", 0.4214, 0.3033, 0.7339], ["O", 0.3217, 0.924, 0.589], ["O", 0.8585, 0.3386, 0.7514], ["O", 0.2804, 0.5083, 0.6093], ["N", 0.4005, 0.1186, 0.7503]]}, "definitions": "The barrier for holes is the channel's valence edge less the insulator's, and that for electrons is the insulator's conduction edge less the channel's. By our own rule, the glass's valence edge passes over one filled level for every 20 anions, which in oxides usually puts it 0.2 to 0.7 eV under the highest, and with nitrogen can put it further. Its conduction edge passes over up to as many empty levels that are spread over fewer than ten atoms.", "run_times": ["r²SCAN and HSE06 on the channel's crystal in our DFT code (8 atoms): 9 s on 16 vCPUs (AMD EPYC).", "melt, quench and vibrations of the glass with PET-MAD, 6 runs (99 atoms): 696 to 803 s each on 4 vCPUs (Intel Xeon).", "r²SCAN relaxation of the glass in our DFT code, 6 runs (99 atoms): 232 to 465 s each on 16 vCPUs (AMD EPYC, Intel Xeon).", "levels of the glass in our DFT code, once with HSE06 and twice with dielectric-dependent PBE0, 6 runs (99 atoms): 440 to 989 s each on 16 vCPUs (AMD EPYC, Intel Xeon).", "melt and quench of the insulator on the channel with PET-MAD, 10 runs (233 atoms): 725 to 1,507 s each on 16 vCPUs (AMD EPYC, Intel Xeon).", "r²SCAN relaxation of the stack in our DFT code, 10 runs (233 atoms): 104 to 353 s each on 16 vCPUs (AMD EPYC, Intel Xeon)."]}